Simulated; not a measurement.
{"formula": "BiTeAt", "space_group": "P3m1", "property": "refractive index and optical absorption", "method": {"name": "r²SCAN with spin–orbit coupling, by independent particles, with the shift that would give HSE06's gap without the coupling, and without excitons, local fields or phonons", "program": "dft"}, "notes": ["Optical spectrum by independent particles, in the DFT code with r²SCAN and spin–orbit coupling, on the structure that r²SCAN+rVV10 relaxed, without excitons, local fields or phonons. Each transition is smeared by 0.1 eV, which limits how well an onset is placed.", "The remaining notes are on the crystal's structure and ground state.", "Nearly all the compounds of At from which the hull is built are copies of like elements' compounds, so a missing competing phase is likelier than usual.", "Spin–orbit coupling, left out unless a result names it, is strong in At. In our r²SCAN tests it raised four astatides' formation energies by 0.2 eV per At atom, lowered KAtF₄'s by as much, and narrowed the astatides' gaps by up to 0.9 eV.", "The ground state's two gaps alone don't show whether spin–orbit coupling has inverted the bands.", "Without spin–orbit coupling, the gap in r²SCAN+rVV10 of a compound of Pb, Bi or Po can be far wider than the real one, as it is in PbTe and Bi₂Te₃.", "With spin–orbit coupling a gap in r²SCAN+rVV10 is usually too narrow, unless the bands are inverted, so it needn't be nearer the real one than the gap without."], "caution": "Some of these results are doubtful; see the notes after them.", "structure": {"cell": {"a": 4.392, "c": 7.076}, "sites": [["Bi", "1a", 0, 0, 0], ["Te", "1b", "1/3", "2/3", 0.2387], ["At", "1c", "2/3", "1/3", 0.6922]], "relaxed_in": "r²SCAN+rVV10", "starting_structure": "a guess, made by putting other elements into another crystal's structure, with its cell estimated from like compounds, by learned potentials and a fit to DFT's volumes"}, "values": {"refractive_index_at_589_nm": null, "onset_of_direct_absorption_at_1_per_μm_eV": null}, "ground_state": {"method": "r²SCAN+rVV10", "program": "dft", "energy_above_hull_meV_per_atom": 0, "magnetic_order": "none"}, "notes_on_the_results": {"notes": ["Since the unshifted direct gap with the coupling is so narrow, none of the figures in these notes is given as a value.", "Every transition is moved up by 0.16 eV, which without the coupling would make the least direct gap 1.50 eV, as in HSE06. The coupling narrows r²SCAN's least direct gap by 1.26 eV, to 0.08 eV, which the shift makes 0.24 eV. It narrows r²SCAN's band gap by 1.22 eV, and the same change turns the 1.46 eV in HSE06 into 0.24 eV.", "Averaged over polarisations, absorption reaches 1 per μm (10⁴ cm⁻¹) at 0.26 eV, which is 0.02 eV above the band gap of 0.24 eV, and 10 per μm at 0.75 eV. At 589 nm (2.10 eV) it is 47 per μm.", "Some polarisation reaches 1 per μm at 0.24 eV, and at 0.63 eV all of them do, a spread of 0.39 eV. By axis, it is first reached at 0.24 eV across c and 0.63 eV along c.", "Up to 7 eV, the mean ε₂, smoothed by 0.1 eV, has peaks of 12 at 0.8 eV and 19 at 2.6 eV.", "With the ions held, the mean permittivity is 25.68 in the static limit, for a long-wave index of 5.07 and a birefringence of 1.453. At 589 nm the mean refractive index is 3.98 (3.68 across c and 4.59 along c), with a birefringence of 0.908. That photon's energy lies above the direct gap, so the index there is the real part of a complex one, and can change fast with the wavelength. The mean index doesn't rise from 656 nm to 486, where it is 4.19 and 3.58, so it has no Abbe number.", "Sunlight (AM1.5G) offers 69.0 mA/cm² above the band gap of 0.24 eV, of which a film 500 nm thick on a mirror, with no reflection at its front, absorbs 68.8. With only the radiative loss of a perfect absorber with that gap, the film's efficiency would be 2.6%.", "Without the coupling, by the same functional and shift, absorption would reach 1 per μm at 1.54 eV, which is 0.08 eV above its band gap of 1.46 eV; at 589 nm the absorption would be 16 per μm and the index 5.07; the film's efficiency would be 29.5%.", "Local fields would lower the index and the absorption most for light polarised perpendicular to its layers. The shift exceeds the unshifted direct gap with the coupling, so the strength of the absorption near the edge is uncertain. The coupling could be strong enough here to have inverted the bands, which this crystal's symmetry wouldn't show. If it has, this isn't an ordinary insulator's spectrum. With the coupling the unshifted direct gap is under 0.15 eV. In this sum one k-point at so narrow a gap stands for its whole cell of the mesh, or is missed, so the absorption near the edge and the permittivity can be out several times over."], "on_the_method": {"known_error": "Our tests don't cover a spectrum that fails its checks."}}, "run_times": {"this_property": ["r²SCAN single point, 2 runs (3 atoms): 6 s (108 k-points) and 16 s (450 k-points) on 4 vCPUs (Intel Xeon).", "r²SCAN single point with band energies, 4 runs (3 atoms, 108 k-points): from 8 s (bands at 15 k-points) to 15 s (bands at 69 k-points) on 4 vCPUs (Intel Xeon), summing to 40 s.", "HSE06 single point with band energies (3 atoms, 144 k-points, bands at 1 k-point): 22 s on 16 vCPUs (Intel Xeon).", "r²SCAN+SOC single point with band energies (3 atoms, 108 k-points, with a search for the band edges over many further k-points): 42 s on 16 vCPUs (Intel Xeon).", "r²SCAN+SOC ground state and band symmetries (3 atoms, 144 k-points): 9 s on 16 vCPUs (AMD EPYC).", "r²SCAN+SOC single point with independent-particle optics (3 atoms, 320 k-points, 20,480-point k-mesh for the optics, 42 empty bands): 12 min on 16 vCPUs (AMD EPYC).", "r²SCAN single point with independent-particle optics (3 atoms, 320 k-points, 20,480-point k-mesh for the optics, 21 empty bands): 2.1 min on 16 vCPUs (AMD EPYC).", "r²SCAN single point with independent-particle optics (3 atoms, 196 k-points, 21 empty bands, k·p interpolation between the k-points): 7.7 min on 4 vCPUs (Intel Xeon).", "Together these used 4.6 vCPU-hours."]}}